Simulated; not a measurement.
{"material": "amorphous Sn₇₇In₂₃ oxide", "family": "amorphous oxide semiconductors", "design": {"base": "Sn", "second": "In", "second_percent": 23, "third": null, "third_percent": 0, "fourth": null, "fourth_percent": 0}, "nominal_atomic_percent": {"In": 7.97, "O": 65.34, "Sn": 26.69}, "method": "One cell of this glass, which learned potentials quenched from the melt and DFT then relaxed. One cell's values scatter about the glass's. Springs kept the hot anions from pairing. So fast a quench leaves more disorder than a real glass has, and the composition may really crystallise or unmix. VASP then calculated the cells in r²SCAN+rVV10 at one k-point, without spin. A cell counts as relaxed if no force is over 0.15 eV/Å. A learned potential proposes how the ions follow a strain or a field, and directions in which it slides are pinned. That can leave one cell's modulus a fifth too high. The moduli are Voigt's averages, an upper bound. Neighbours are counted within 1.32 times the cation's usual distance to its three nearest anions, and their means are over the cations. The mean bond length averages each kind of bond's median. The formation energy is from the elements' crystals and molecules, whose runs had their own cutoff and k-meshes, with no correction. The electrons' responses are plain r²SCAN's. ε∞ is from our DFT code, by perturbation theory on a 3×3×3 mesh, with the cells as VASP had relaxed them. The ions' part of κ is VASP's, with Born charges from a finite field at one k-point. The spectrum is VASP's, of independent electrons on a 3×3×3 mesh, with the empty bands raised by HSE06's shift. Tauc's line is fitted where α is 30,000 to 200,000 per cm, and no gap is given where it ends well below the cells' lowest transitions. The index is at 633 nm, from our DFT code's ε∞, with that spectrum's dispersion.", "check_against_measurements": {"summary": "Against measurements on dense films and bulk glasses of oxides and oxynitrides, this method's mean error, and its root-mean-square error in a change, were: density 1% low and 5% (45 cases); Young's modulus 18% low and 21% (29 cases); index 1% high and 3% (34 cases); dielectric constant κ 3% low and 37% (76 cases); Tauc gap 13% low and 23% (31 cases, and 1 with no value). Over amorphous materials of all sorts, they were 1% high and 2% for 50 bond lengths, and 1% high and 13% for 53 coordination numbers. No formation energy or thermal conductivity was compared. Those cases had ε∞ from VASP's finite field at one k-point, so the index and κ with our DFT code's ε∞ haven't been compared with measurements.", "properties": {"density": {"bar": "met", "least_change_taken_as_resolved": "12%"}, "Young's modulus": {"bar": "missed, with an error in a change of 21% (23% among films), against a bar of 11% and 64% for predicting no change", "least_change_taken_as_resolved": "26%"}, "refractive index": {"bar": "missed, with an error in a change of 4.1% among films, against a bar of 3.5% and 19% for predicting no change", "least_change_taken_as_resolved": "7%"}, "dielectric constant κ": {"bar": "missed, with an error in a change of 37% (45% among films), against a bar of 15% and 90% for predicting no change", "least_change_taken_as_resolved": "57%"}, "mean bond length": {"bar": "missed, with an error in a change of 2.7% among films, against a bar of 2% and 22% for predicting no change", "least_change_taken_as_resolved": "4%"}, "mean coordination number": {"bar": "missed, with an error in a change of 13% (15% among films), against a bar of 10% and 69% for predicting no change", "least_change_taken_as_resolved": "17%"}}}, "atoms_in_the_cell": {"In": 8, "O": 66, "Sn": 27}, "density_g_per_cm3": 6.534, "youngs_modulus_gpa": 129.703, "mean_coordination": 5.714, "mean_bond_length_angstrom": 2.079, "formation_energy_ev_per_atom": -1.751, "static_dielectric_constant": 14.66, "refractive_index": 2.135, "bulk_modulus_gpa": 114.805, "shear_modulus_gpa": 49.44, "electronic_dielectric_constant": 4.31, "hse06_gap_between_levels_at_gamma_ev": 2.218, "failures": [], "structure_from_the_learned_potential": {"cubic_cell_side_angstrom": 10.98, "positions_angstrom": {"In": [[4.794, 7.798, 2.763], [2.114, 0.628, 10.334], [1.754, 9.478, 7.417], [1.316, 4.18, 4.079], [0.728, 6.681, 9.612], [6.499, 4.831, 6.889], [0.923, 3.429, 0.517], [1.425, 7.019, 2.107]], "O": [[2.171, 3.511, 2.19], [8.36, 4.849, 7.979], [5.356, 4.845, 10.288], [7.797, 3.041, 3.22], [10.15, 3.87, 4.275], [10.612, 2.532, 7.376], [5.054, 8.824, 6.616], [10.949, 9.487, 6.217], [6.351, 10.83, 8.786], [2.056, 5.479, 8.494], [5.647, 1.472, 2.993], [4.905, 1.362, 5.709], [9.345, 9.304, 1.69], [2.734, 2.824, 7.546], [9.742, 7.35, 9.344], [6.953, 6.955, 8.369], [1.593, 4.76, 6.088], [6.032, 3.853, 5.103], [6.162, 1.972, 10.808], [0.756, 2.169, 9.891], [2.124, 7.784, 6.206], [2.98, 10.786, 6.304], [3.437, 3.336, 4.401], [8.029, 2.406, 6.141], [3.439, 5.95, 2.677], [10.495, 2.25, 1.797], [0.742, 6.211, 3.869], [4.315, 6.257, 5.306], [6.783, 8.657, 3.214], [8.135, 8.807, 7.124], [1.047, 2.241, 5.118], [10.599, 6.636, 6.687], [7.694, 6.274, 5.82], [4.087, 9.471, 3.785], [9.724, 10.954, 10.447], [4.547, 5.06, 7.702], [3.524, 10.105, 10.056], [10.8, 4.57, 9.514], [10.916, 4.993, 1.39], [9.281, 8.328, 4.581], [8.658, 2.251, 9.251], [2.977, 3.742, 10.602], [6.127, 6.18, 3.265], [3.924, 1.504, 9.352], [3.003, 8.608, 1.572], [2.831, 0.834, 3.76], [5.594, 10.03, 0.944], [4.987, 3.798, 2.057], [8.998, 0.321, 7.469], [8.858, 6.229, 2.437], [2.082, 8.165, 9.051], [6.935, 10.889, 5.361], [2.455, 6.414, 0.15], [8.063, 0.608, 1.788], [9.571, 0.54, 4.524], [1.119, 8.786, 3.483], [1.089, 10.871, 1.292], [0.227, 7.611, 0.53], [1.02, 10.945, 8.625], [5.101, 8.075, 9.466], [3.535, 0.92, 1.056], [4.958, 6.976, 0.771], [8.132, 5.808, 10.755], [7.484, 8.216, 0.163], [8.374, 3.503, 0.712], [6.058, 2.952, 8.022]], "Sn": [[3.413, 8.197, 10.576], [3.0, 6.064, 6.754], [7.38, 9.696, 1.618], [3.906, 5.102, 0.802], [4.829, 10.329, 5.412], [4.274, 3.444, 8.982], [3.689, 2.206, 2.568], [6.331, 8.897, 8.059], [10.091, 0.308, 1.361], [7.826, 7.041, 3.972], [0.322, 7.76, 5.134], [9.283, 7.41, 0.52], [8.863, 6.859, 7.537], [9.016, 10.042, 5.76], [2.362, 10.158, 2.733], [6.658, 1.966, 4.708], [10.03, 2.223, 5.435], [10.326, 0.999, 8.893], [7.357, 1.461, 7.932], [9.417, 4.113, 2.392], [1.012, 3.886, 7.864], [2.865, 1.767, 5.787], [5.054, 0.358, 10.544], [8.82, 4.174, 9.801], [4.766, 4.886, 3.964], [6.935, 2.32, 1.559], [6.347, 6.649, 10.304]]}}, "structure_relaxed_by_dft": {"cubic_cell_side_angstrom": 10.96, "positions_angstrom": {"In": [[4.775, 7.77, 2.769], [2.104, 0.637, 10.312], [1.76, 9.462, 7.409], [1.316, 4.173, 4.067], [0.721, 6.673, 9.581], [6.491, 4.835, 6.885], [0.923, 3.445, 0.498], [1.404, 6.982, 2.097]], "O": [[2.166, 3.497, 2.177], [8.36, 4.835, 7.959], [5.357, 4.831, 10.268], [7.782, 3.036, 3.225], [10.121, 3.877, 4.273], [10.584, 2.528, 7.359], [5.054, 8.794, 6.601], [10.927, 9.475, 6.208], [6.341, 10.802, 8.772], [2.056, 5.461, 8.486], [5.626, 1.455, 2.996], [4.914, 1.357, 5.72], [9.321, 9.288, 1.703], [2.736, 2.814, 7.525], [9.718, 7.367, 9.318], [6.934, 6.925, 8.35], [1.601, 4.747, 6.075], [6.017, 3.842, 5.11], [6.145, 1.963, 10.786], [0.763, 2.197, 9.835], [2.124, 7.775, 6.189], [2.981, 10.76, 6.289], [3.438, 3.32, 4.388], [8.019, 2.399, 6.133], [3.426, 5.916, 2.678], [10.472, 2.272, 1.784], [0.733, 6.197, 3.87], [4.309, 6.255, 5.286], [6.76, 8.644, 3.217], [8.115, 8.787, 7.108], [1.045, 2.225, 5.105], [10.592, 6.61, 6.684], [7.687, 6.258, 5.801], [4.074, 9.445, 3.783], [9.719, 10.944, 10.448], [4.537, 5.057, 7.69], [3.504, 10.08, 10.029], [10.772, 4.576, 9.51], [10.912, 5.005, 1.407], [9.26, 8.307, 4.576], [8.64, 2.243, 9.239], [2.98, 3.722, 10.581], [6.124, 6.15, 3.245], [3.921, 1.491, 9.31], [2.983, 8.587, 1.57], [2.821, 0.825, 3.753], [5.568, 9.997, 0.937], [5.001, 3.776, 2.039], [8.979, 0.309, 7.46], [8.841, 6.222, 2.424], [2.09, 8.135, 9.021], [6.936, 10.855, 5.338], [2.45, 6.387, 0.143], [8.026, 0.62, 1.784], [9.56, 0.54, 4.497], [1.098, 8.769, 3.48], [1.081, 10.868, 1.305], [0.234, 7.619, 0.519], [1.016, 10.929, 8.606], [5.08, 8.049, 9.441], [3.53, 0.922, 1.038], [4.954, 6.957, 0.78], [8.124, 5.808, 10.742], [7.462, 8.225, 0.144], [8.346, 3.507, 0.716], [6.06, 2.957, 8.015]], "Sn": [[3.403, 8.18, 10.56], [2.998, 6.061, 6.745], [7.353, 9.685, 1.622], [3.905, 5.082, 0.8], [4.829, 10.305, 5.403], [4.274, 3.431, 8.961], [3.678, 2.193, 2.556], [6.324, 8.873, 8.052], [10.059, 0.32, 1.389], [7.809, 7.023, 3.958], [0.32, 7.744, 5.13], [9.266, 7.424, 0.505], [8.849, 6.847, 7.516], [8.996, 10.023, 5.744], [2.342, 10.129, 2.736], [6.65, 1.96, 4.7], [10.008, 2.224, 5.42], [10.302, 0.997, 8.876], [7.34, 1.456, 7.921], [9.396, 4.115, 2.389], [1.016, 3.865, 7.857], [2.872, 1.763, 5.772], [5.037, 0.35, 10.517], [8.8, 4.167, 9.785], [4.762, 4.868, 3.963], [6.897, 2.34, 1.562], [6.338, 6.634, 10.29]]}}, "run_times": ["melt and quench on the learned potential PET-MAD-S 1.6 (101 atoms): 3,226 s on 16 vCPUs (AMD EPYC).", "r²SCAN response to a field in our DFT code, 4 runs (101 atoms): 29 to 35 s each on one H100."]}